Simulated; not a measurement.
{"formula": "Cu8SiSe6", "space_group": "Pmn2_1", "property": "Bader charges", "method": {"name": "r²SCAN, with Bader's analysis of the density", "program": "our DFT code", "known_error": "In our tests on over 100 crystals, our DFT code's and VASP's mean charges of an element differed by 0.01 e in the median, and by about 0.3 e at most, in perchlorates, where our DFT code's match a calculation with all the electrons."}, "notes": ["Sites are numbered by element in the order of the structure's list, and are given only where an element's atoms differ by 0.05 e or more.", "A Bader charge is not an oxidation state: in a salt it's usually smaller, and in an alloy it also counts how the atoms share the space.", "Our own script averages the atoms' charges, and gives any maximum of the density on a bond between two like atoms of a non-metal or metalloid to those atoms.", "The remaining notes are on the crystal's structure and ground state.", "r²SCAN puts Cu's and Ag's filled d levels too high, so such a compound's gap is typically 0.6 to 1.1 eV too narrow, and can close."], "values": {"mean_charges_e": {"Cu": 0.37, "Si": 2.3, "Se": -0.88}, "charges_of_unlike_sites_e": {"Cu1": 0.4, "Cu2": 0.34, "Cu3": 0.39, "Cu4": 0.38, "Cu5": 0.34, "Se1": -0.67, "Se2": -1.0, "Se3": -0.67, "Se4": -0.98, "Se5": -0.97}, "mean_basin_volumes_Å3": {"Cu": 13.9, "Si": 7.4, "Se": 24.5}}, "structure": {"cell": {"a": 7.23, "b": 7.201, "c": 10.213}, "sites": [["Cu", "2a", 0, 0.0866, 0], ["Cu", "2a", 0, 0.2516, 0.442], ["Cu", "4b", 0.2176, 0.601, 0.8134], ["Cu", "4b", 0.1886, 0.6492, 0.1274], ["Cu", "4b", 0.1868, 0.0032, 0.2069], ["Si", "2a", 0, 0.7547, 0.4762], ["Se", "2a", 0, 0.2838, 0.207], ["Se", "2a", 0, 0.5035, 0.6096], ["Se", "2a", 0, 0.7589, 0.9555], ["Se", "2a", 0, 1.0077, 0.6029], ["Se", "4b", 0.2396, 0.2519, 0.8557]], "relaxed_in": "r²SCAN", "starting_structure": "a measured one from the Crystallography Open Database"}, "ground_state": {"method": "r²SCAN", "program": "our DFT code", "energy_above_hull_meV_per_atom": 74, "magnetic_order": "none"}, "run_times": {"this_property": ["Our DFT code, r²SCAN single point with Bader charges (30 atoms, 72 k-points): 56 s on 16 vCPUs (AMD EPYC)."]}}